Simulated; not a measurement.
{"formula": "RaZnOS", "space_group": "Cmcm", "property": "spin–orbit splittings at the band edges", "method": {"name": "r²SCAN with spin–orbit coupling", "program": "dft", "known_error": "In our tests on 11 semiconductors with no atom heavier than tellurium, r²SCAN's split-off energies were typically 5% under the measured ones (in Carrier and Wei, arXiv:cond-mat/0403409), while its gaps are usually too narrow, and its spin splittings have had only one test against measurement (Sakano et al., arXiv:1205.3005)."}, "notes": ["The bands, and so the gap, were made self-consistent with spin–orbit coupling, with no atom moved.", "The crystal has an inversion, which with time reversal keeps every level twofold, so no band's spins are split.", "The remaining notes are on the crystal's structure and ground state.", "Nearly all the compounds of Ra from which the hull is built are copies of like elements' compounds, so a missing competing phase is likelier than usual.", "The gap in r²SCAN is typically 20 to 30% too narrow, by our tests."], "values": {"r²SCAN_gap_without_the_coupling_eV": 2.63, "r²SCAN_gap_with_the_coupling_eV": 2.61, "valence_top_at": "Γ", "conduction_bottom_at": "Γ", "valence_spin_splitting_meV": 0, "valence_spin_splitting_coefficient_α_eV_Å": 0, "conduction_spin_splitting_meV": 0, "conduction_spin_splitting_coefficient_α_eV_Å": 0}, "structure": {"cell": {"a": 4.01, "b": 13.212, "c": 6.261}, "sites": [["Ra", "4c", 0, 0.3897, 0.25], ["Zn", "4c", 0, 0.0927, 0.25], ["O", "4a", 0, 0, 0], ["S", "4c", 0, 0.6858, 0.25]], "relaxed_in": "r²SCAN", "starting_structure": "a calculated one, made by putting other elements into a structure from the Materials Project or the Crystallography Open Database, with its cell estimated from like compounds, by learned potentials and a fit to DFT's volumes"}, "ground_state": {"method": "r²SCAN", "program": "dft", "energy_above_hull_meV_per_atom": 0, "magnetic_order": "none"}, "notes_on_the_results": {"notes": ["Without the coupling, neither edge is a threefold level that lies clear of the other bands, so no split-off energy is given."]}, "run_times": {"this_property": ["r²SCAN+SOC single point with band energies (8 atoms, 72 k-points, with a search for the band edges over many further k-points): 67 s on 16 vCPUs (Intel Xeon)."]}}